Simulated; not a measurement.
{"material": "amorphous Ti₀.₉Sr₀.₁O₁.₉ on GaN", "family": "amorphous insulators on GaN and silicon carbide", "design": {"channel": "GaN", "host": "Ti", "guest": "Sr", "share": 0.1, "nitrogen": 0}, "what": "one periodic stack of amorphous Ti₀.₉Sr₀.₁O₁.₉ and GaN(0001), with two interfaces", "formula": "Ga120Sr4Ti34H18N120O81", "method": "Quenched from the melt with the learned potential PET-MAD, and partly relaxed in r²SCAN with the channel's inner planes held. The barriers use this stack's line-up, HSE06 edges for the channel, and dielectric-dependent PBE0 edges for the vibrating glass. The channel is two mirrored halves, whose backs are capped with hydrogen and face each other across a gap.", "check_against_measurements": {"summary": "Barriers for holes were compared with 18 photoemission values from three groups, mostly of simple oxides on GaN. A change of insulator within one group's values was 0.63 eV off, against 1.03 eV for predicting no change, but among the metal oxides alone it was hardly better than predicting no change. Barriers for electrons failed the same check (1.6 eV off, no better than no change), and oxynitrides, the interface's own dipole and the other properties are unchecked.", "properties": {"barrier for holes": {"bar": "missed, with an error in a change of 0.63 eV, where 0.5 was allowed and predicting no change gives 1.03", "least_change_taken_as_resolved": "0.65 eV"}}, "failed": {"barrier for electrons": "an error in a change of 1.63 eV, against a bar of 0.50 and 1.60 for predicting no change"}}, "known_limit": "Against 12 measured cases on GaN and SiC, ten of this method's conduction edges were within about 0.8 eV, as often high as low. MgO's was about 3 eV too low, and that of an oxide of Al and Ti 1.5 eV too high. So a change in the barrier for electrons between insulators was no better than predicting none.", "caveats": ["By our own rule, a cell is partly crystallised if its cations' strongest Bragg peak is over half a perfect crystal's. Glassy ones have 0.15 to 0.4 of it, and some lie between.", "The hybrid's gaps of these glasses can miss those of real films by about 2 eV either way. Silica's is 9.9 eV against a measured 8.9 (Afanas'ev and Stesmans, 2000), and MgO's barriers on GaN are 2.3 eV for holes and 0.1 for electrons, against a measured 1.2 and 2.8 (Supardan and colleagues, 2019)."], "against_photoemission": "This very pair wasn't compared. In the check's TiO₂ on GaN, the insulator's conduction edge over the channel's valence edge is 0.53 eV above one group's measured value, and the barrier for holes is 0.34 eV above one group's measured value. This design may miss by another amount.", "quench_ps": 13.8, "partly_crystallised": false, "strongest_bragg_peak_of_the_cations": 0.224, "barriers_ev": {"electrons": 0.713, "holes": 0.76}, "r2scan_gap_at_one_k_point_ev": 1.719, "largest_force_left_ev_angstrom": 0.102, "structure_from_learned_potential": {"lattice_angstrom": [[9.567, 5.524, 0.0], [-9.567, 5.524, 0.0], [0.0, 0.0, 46.942]], "sites_fractional": [["Ga", 0.9973, 0.4929, 0.5979], ["Ga", 0.1624, 0.8326, 0.5981], ["Ga", 0.9994, 0.001, 0.6009], ["Ga", 0.1677, 0.3303, 0.5952], ["Ga", 0.3294, 0.6621, 0.5977], ["Ga", 0.3336, 0.1644, 0.5969], ["Ga", 0.4989, 0.4988, 0.5974], ["Ga", 0.6587, 0.8278, 0.5974], ["Ga", 0.4966, 0.998, 0.5972], ["Ga", 0.67, 0.3304, 0.5969], ["Ga", 0.8305, 0.664, 0.5985], ["Ga", 0.8281, 0.16, 0.597], ["N", 0.1622, 0.6637, 0.5852], ["N", 0.3293, 0.9955, 0.5836], ["N", 0.1658, 0.1624, 0.584], ["N", 0.3341, 0.499, 0.583], ["N", 0.4932, 0.8298, 0.5835], ["N", 0.5021, 0.3325, 0.5846], ["N", 0.6662, 0.6656, 0.584], ["N", 0.8305, 0.9939, 0.5852], ["N", 0.6644, 0.1631, 0.5828], ["N", 0.8347, 0.4995, 0.5842], ["N", 0.9951, 0.8332, 0.585], ["N", 0.997, 0.3268, 0.5836], ["Ga", 0.1662, 0.6665, 0.5429], ["Ga", 0.3328, 0.999, 0.5423], ["Ga", 0.1661, 0.1651, 0.5424], ["Ga", 0.334, 0.5005, 0.5419], ["Ga", 0.499, 0.833, 0.5423], ["Ga", 0.5004, 0.3334, 0.5426], ["Ga", 0.6671, 0.6668, 0.5425], ["Ga", 0.8337, 0.999, 0.543], ["Ga", 0.6664, 0.1661, 0.5419], ["Ga", 0.8338, 0.5004, 0.5425], ["Ga", 0.9991, 0.8338, 0.5432], ["Ga", 0.9993, 0.3325, 0.5421], ["N", 0.0, 0.5, 0.5287], ["N", 0.1667, 0.8333, 0.5287], ["N", 0.0, 0.0, 0.5287], ["N", 0.1667, 0.3333, 0.5287], ["N", 0.3333, 0.6667, 0.5287], ["N", 0.3333, 0.1667, 0.5287], ["N", 0.5, 0.5, 0.5287], ["N", 0.6667, 0.8333, 0.5287], ["N", 0.5, 0.0, 0.5287], ["N", 0.6667, 0.3333, 0.5287], ["N", 0.8333, 0.6667, 0.5287], ["N", 0.8333, 0.1667, 0.5287], ["Ga", 0.0, 0.5, 0.4871], ["Ga", 0.1667, 0.8333, 0.4871], ["Ga", 0.0, 0.0, 0.4871], ["Ga", 0.1667, 0.3333, 0.4871], ["Ga", 0.3333, 0.6667, 0.4871], ["Ga", 0.3333, 0.1667, 0.4871], ["Ga", 0.5, 0.5, 0.4871], ["Ga", 0.6667, 0.8333, 0.4871], ["Ga", 0.5, 0.0, 0.4871], ["Ga", 0.6667, 0.3333, 0.4871], ["Ga", 0.8333, 0.6667, 0.4871], ["Ga", 0.8333, 0.1667, 0.4871], ["N", 0.1667, 0.6667, 0.4734], ["N", 0.3333, 1.0, 0.4734], ["N", 0.1667, 0.1667, 0.4734], ["N", 0.3333, 0.5, 0.4734], ["N", 0.5, 0.8333, 0.4734], ["N", 0.5, 0.3333, 0.4734], ["N", 0.6667, 0.6667, 0.4734], ["N", 0.8333, 1.0, 0.4734], ["N", 0.6667, 0.1667, 0.4734], ["N", 0.8333, 0.5, 0.4734], ["N", 0.0, 0.8333, 0.4734], ["N", 1.0, 0.3333, 0.4734], ["Ga", 0.1667, 0.6667, 0.4317], ["Ga", 0.3333, 1.0, 0.4317], ["Ga", 0.1667, 0.1667, 0.4317], ["Ga", 0.3333, 0.5, 0.4317], ["Ga", 0.5, 0.8333, 0.4317], ["Ga", 0.5, 0.3333, 0.4317], ["Ga", 0.6667, 0.6667, 0.4317], ["Ga", 0.8333, 1.0, 0.4317], ["Ga", 0.6667, 0.1667, 0.4317], ["Ga", 0.8333, 0.5, 0.4317], ["Ga", 0.0, 0.8333, 0.4317], ["Ga", 1.0, 0.3333, 0.4317], ["N", 0.0, 0.5, 0.4181], ["N", 0.1667, 0.8333, 0.4181], ["N", 0.0, 0.0, 0.4181], ["N", 0.1667, 0.3333, 0.4181], ["N", 0.3333, 0.6667, 0.4181], ["N", 0.3333, 0.1667, 0.4181], ["N", 0.5, 0.5, 0.4181], ["N", 0.6667, 0.8333, 0.4181], ["N", 0.5, 0.0, 0.4181], ["N", 0.6667, 0.3333, 0.4181], ["N", 0.8333, 0.6667, 0.4181], ["N", 0.8333, 0.1667, 0.4181], ["Ga", 0.0, 0.5, 0.3764], ["Ga", 0.1667, 0.8333, 0.3764], ["Ga", 0.0, 0.0, 0.3764], ["Ga", 0.1667, 0.3333, 0.3764], ["Ga", 0.3333, 0.6667, 0.3764], ["Ga", 0.3333, 0.1667, 0.3764], ["Ga", 0.5, 0.5, 0.3764], ["Ga", 0.6667, 0.8333, 0.3764], ["Ga", 0.5, 0.0, 0.3764], ["Ga", 0.6667, 0.3333, 0.3764], ["Ga", 0.8333, 0.6667, 0.3764], ["Ga", 0.8333, 0.1667, 0.3764], ["N", 0.1667, 0.6667, 0.3628], ["N", 0.3333, 1.0, 0.3628], ["N", 0.1667, 0.1667, 0.3628], ["N", 0.3333, 0.5, 0.3628], ["N", 0.5, 0.8333, 0.3628], ["N", 0.5, 0.3333, 0.3628], ["N", 0.6667, 0.6667, 0.3628], ["N", 0.8333, 1.0, 0.3628], ["N", 0.6667, 0.1667, 0.3628], ["N", 0.8333, 0.5, 0.3628], ["N", 0.0, 0.8333, 0.3628], ["N", 1.0, 0.3333, 0.3628], ["H", 0.3333, 1.0, 0.341], ["H", 0.1667, 0.1667, 0.341], ["H", 0.3333, 0.5, 0.341], ["H", 0.5, 0.8333, 0.341], ["H", 0.6667, 0.6667, 0.341], ["H", 0.6667, 0.1667, 0.341], ["H", 0.8333, 0.5, 0.341], ["H", 0.0, 0.8333, 0.341], ["H", 1.0, 0.3333, 0.341], ["Ga", 0.9987, 0.4997, 0.9998], ["Ga", 0.1631, 0.8334, 0.0019], ["Ga", 0.9994, 0.0026, 0.0002], ["Ga", 0.1676, 0.3362, 0.0006], ["Ga", 0.3342, 0.6717, 0.999], ["Ga", 0.3318, 0.1671, 0.001], ["Ga", 0.5012, 0.5023, 0.0002], ["Ga", 0.6675, 0.8354, 0.0002], ["Ga", 0.4973, 0.0018, 0.0001], ["Ga", 0.6631, 0.3326, 0.0], ["Ga", 0.8353, 0.669, 0.0009], ["Ga", 0.8332, 0.1715, 0.9986], ["N", 0.1645, 0.6653, 0.0138], ["N", 0.3308, 0.0004, 0.0143], ["N", 0.1673, 0.1688, 0.0145], ["N", 0.3349, 0.5054, 0.0128], ["N", 0.5013, 0.8374, 0.0133], ["N", 0.4982, 0.3338, 0.0138], ["N", 0.6689, 0.6689, 0.0145], ["N", 0.8334, 0.0053, 0.0128], ["N", 0.6646, 0.1668, 0.0134], ["N", 0.8305, 0.4988, 0.0132], ["N", 0.9982, 0.8358, 0.0143], ["N", 0.0004, 0.3354, 0.0134], ["Ga", 0.1666, 0.6659, 0.0553], ["Ga", 0.3334, 0.0003, 0.0557], ["Ga", 0.1669, 0.1669, 0.0555], ["Ga", 0.3338, 0.5011, 0.0549], ["Ga", 0.5003, 0.8338, 0.055], ["Ga", 0.5, 0.3335, 0.0553], ["Ga", 0.6671, 0.667, 0.0555], ["Ga", 0.8334, 0.001, 0.0548], ["Ga", 0.6666, 0.1665, 0.055], ["Ga", 0.833, 0.4997, 0.0551], ["Ga", 0.9996, 0.8339, 0.0557], ["Ga", 0.9999, 0.3334, 0.055], ["N", 0.0, 0.5, 0.069], ["N", 0.1667, 0.8333, 0.069], ["N", 0.0, 0.0, 0.069], ["N", 0.1667, 0.3333, 0.069], ["N", 0.3333, 0.6667, 0.069], ["N", 0.3333, 0.1667, 0.069], ["N", 0.5, 0.5, 0.069], ["N", 0.6667, 0.8333, 0.069], ["N", 0.5, 0.0, 0.069], ["N", 0.6667, 0.3333, 0.069], ["N", 0.8333, 0.6667, 0.069], ["N", 0.8333, 0.1667, 0.069], ["Ga", 0.0, 0.5, 0.1107], ["Ga", 0.1667, 0.8333, 0.1107], ["Ga", 0.0, 0.0, 0.1107], ["Ga", 0.1667, 0.3333, 0.1107], ["Ga", 0.3333, 0.6667, 0.1107], ["Ga", 0.3333, 0.1667, 0.1107], ["Ga", 0.5, 0.5, 0.1107], ["Ga", 0.6667, 0.8333, 0.1107], ["Ga", 0.5, 0.0, 0.1107], ["Ga", 0.6667, 0.3333, 0.1107], ["Ga", 0.8333, 0.6667, 0.1107], ["Ga", 0.8333, 0.1667, 0.1107], ["N", 0.1667, 0.6667, 0.1243], ["N", 0.3333, 1.0, 0.1243], ["N", 0.1667, 0.1667, 0.1243], ["N", 0.3333, 0.5, 0.1243], ["N", 0.5, 0.8333, 0.1243], ["N", 0.5, 0.3333, 0.1243], ["N", 0.6667, 0.6667, 0.1243], ["N", 0.8333, 1.0, 0.1243], ["N", 0.6667, 0.1667, 0.1243], ["N", 0.8333, 0.5, 0.1243], ["N", 0.0, 0.8333, 0.1243], ["N", 1.0, 0.3333, 0.1243], ["Ga", 0.1667, 0.6667, 0.166], ["Ga", 0.3333, 1.0, 0.166], ["Ga", 0.1667, 0.1667, 0.166], ["Ga", 0.3333, 0.5, 0.166], ["Ga", 0.5, 0.8333, 0.166], ["Ga", 0.5, 0.3333, 0.166], ["Ga", 0.6667, 0.6667, 0.166], ["Ga", 0.8333, 1.0, 0.166], ["Ga", 0.6667, 0.1667, 0.166], ["Ga", 0.8333, 0.5, 0.166], ["Ga", 0.0, 0.8333, 0.166], ["Ga", 1.0, 0.3333, 0.166], ["N", 0.0, 0.5, 0.1796], ["N", 0.1667, 0.8333, 0.1796], ["N", 0.0, 0.0, 0.1796], ["N", 0.1667, 0.3333, 0.1796], ["N", 0.3333, 0.6667, 0.1796], ["N", 0.3333, 0.1667, 0.1796], ["N", 0.5, 0.5, 0.1796], ["N", 0.6667, 0.8333, 0.1796], ["N", 0.5, 0.0, 0.1796], ["N", 0.6667, 0.3333, 0.1796], ["N", 0.8333, 0.6667, 0.1796], ["N", 0.8333, 0.1667, 0.1796], ["Ga", 0.0, 0.5, 0.2213], ["Ga", 0.1667, 0.8333, 0.2213], ["Ga", 0.0, 0.0, 0.2213], ["Ga", 0.1667, 0.3333, 0.2213], ["Ga", 0.3333, 0.6667, 0.2213], ["Ga", 0.3333, 0.1667, 0.2213], ["Ga", 0.5, 0.5, 0.2213], ["Ga", 0.6667, 0.8333, 0.2213], ["Ga", 0.5, 0.0, 0.2213], ["Ga", 0.6667, 0.3333, 0.2213], ["Ga", 0.8333, 0.6667, 0.2213], ["Ga", 0.8333, 0.1667, 0.2213], ["N", 0.1667, 0.6667, 0.2349], ["N", 0.3333, 1.0, 0.2349], ["N", 0.1667, 0.1667, 0.2349], ["N", 0.3333, 0.5, 0.2349], ["N", 0.5, 0.8333, 0.2349], ["N", 0.5, 0.3333, 0.2349], ["N", 0.6667, 0.6667, 0.2349], ["N", 0.8333, 1.0, 0.2349], ["N", 0.6667, 0.1667, 0.2349], ["N", 0.8333, 0.5, 0.2349], ["N", 0.0, 0.8333, 0.2349], ["N", 1.0, 0.3333, 0.2349], ["H", 0.3333, 1.0, 0.2567], ["H", 0.1667, 0.1667, 0.2567], ["H", 0.3333, 0.5, 0.2567], ["H", 0.5, 0.8333, 0.2567], ["H", 0.6667, 0.6667, 0.2567], ["H", 0.6667, 0.1667, 0.2567], ["H", 0.8333, 0.5, 0.2567], ["H", 0.0, 0.8333, 0.2567], ["H", 1.0, 0.3333, 0.2567], ["O", 0.5378, 0.5188, 0.962], ["Ti", 0.299, 0.8302, 0.9423], ["O", 0.6403, 0.1879, 0.9129], ["O", 0.0439, 0.8809, 0.6845], ["O", 0.4592, 0.9933, 0.7459], ["O", 0.1522, 0.8212, 0.8413], ["O", 0.2559, 0.5123, 0.8138], ["O", 0.0279, 0.0256, 0.9617], ["O", 0.1593, 0.1757, 0.9064], ["O", 0.7772, 0.0657, 0.813], ["O", 0.031, 0.672, 0.7394], ["O", 0.0539, 0.1045, 0.8332], ["Ti", 0.5349, 0.1518, 0.8799], ["Ti", 0.976, 0.6364, 0.9372], ["Ti", 0.6535, 0.7005, 0.8717], ["O", 0.1543, 0.7114, 0.916], ["O", 0.35, 0.0428, 0.6826], ["O", 0.3415, 0.7169, 0.9609], ["Sr", 0.394, 0.9487, 0.7925], ["Ti", 0.9938, 0.7317, 0.6629], ["O", 0.7147, 0.8131, 0.8106], ["Ti", 0.6383, 0.9742, 0.6611], ["O", 0.883, 0.5954, 0.8106], ["Ti", 0.0121, 0.1713, 0.7508], ["O", 0.4422, 0.2395, 0.9052], ["O", 0.928, 0.3198, 0.9047], ["Ti", 0.1818, 0.5609, 0.7811], ["Ti", 0.9143, 0.5838, 0.7685], ["Sr", 0.7388, 0.7615, 0.7233], ["O", 0.8427, 0.3731, 0.6932], ["Ti", 0.7236, 0.4227, 0.8291], ["O", 0.0633, 0.6382, 0.6835], ["Ti", 0.1544, 0.9978, 0.8313], ["O", 0.1846, 0.3151, 0.7415], ["O", 0.9566, 0.081, 0.7177], ["O", 0.3019, 0.5211, 0.6853], ["O", 0.1991, 0.717, 0.7891], ["O", 0.8458, 0.5042, 0.9174], ["O", 0.8088, 0.6848, 0.7683], ["Ti", 0.2185, 0.8423, 0.8826], ["O", 0.4656, 0.8006, 0.824], ["O", 0.5084, 0.0175, 0.636], ["O", 0.699, 0.3257, 0.6361], ["O", 0.5644, 0.0396, 0.8554], ["Sr", 0.659, 0.194, 0.7306], ["O", 0.1521, 0.8176, 0.9627], ["O", 0.0257, 0.0312, 0.6401], ["O", 0.6052, 0.815, 0.6355], ["O", 0.1892, 0.3469, 0.6341], ["O", 0.5947, 0.6342, 0.6828], ["Ti", 0.1377, 0.3182, 0.8318], ["Ti", 0.8972, 0.9821, 0.8092], ["O", 0.973, 0.498, 0.9602], ["Ti", 0.2957, 0.2159, 0.8816], ["O", 0.5193, 0.525, 0.6363], ["O", 0.761, 0.6456, 0.8517], ["Ti", 0.6334, 0.9374, 0.8376], ["Ti", 0.7548, 0.6708, 0.8049], ["O", 0.4593, 0.0101, 0.9608], ["O", 0.9936, 0.4518, 0.6373], ["O", 0.8157, 0.615, 0.6916], ["Ti", 0.4725, 0.6693, 0.6612], ["Ti", 0.9883, 0.407, 0.8704], ["O", 0.8043, 0.1406, 0.6364], ["Ti", 0.4932, 0.1581, 0.6606], ["O", 0.8487, 0.678, 0.9602], ["Ti", 0.9614, 0.7049, 0.8501], ["O", 0.0163, 0.7784, 0.8853], ["Ti", 0.9096, 0.543, 0.7098], ["Ti", 0.6444, 0.5216, 0.6633], ["O", 0.5526, 0.3434, 0.6763], ["Ti", 0.9796, 0.1101, 0.6774], ["Ti", 0.3403, 0.6388, 0.8461], ["O", 0.4936, 0.8211, 0.6818], ["O", 0.3337, 0.172, 0.96], ["O", 0.645, 0.1347, 0.6789], ["O", 0.1347, 0.8401, 0.637], ["O", 0.9554, 0.8504, 0.8222], ["O", 0.1682, 0.158, 0.6831], ["O", 0.7345, 0.2971, 0.8064], ["O", 0.7967, 0.4543, 0.744], ["O", 0.2832, 0.308, 0.8511], ["Ti", 0.1686, 0.1742, 0.9458], ["O", 0.6137, 0.306, 0.8591], ["O", 0.2982, 0.7447, 0.8695], ["Ti", 0.8818, 0.2648, 0.7959], ["O", 0.7854, 0.9733, 0.6782], ["O", 0.6387, 0.3044, 0.9601], ["O", 0.9519, 0.289, 0.8404], ["O", 0.3622, 0.963, 0.9089], ["O", 0.3083, 0.6265, 0.637], ["O", 0.4702, 0.6087, 0.862], ["Ti", 0.4922, 0.171, 0.9401], ["Ti", 0.8281, 0.2994, 0.6572], ["O", 0.6789, 0.816, 0.9618], ["O", 0.8571, 0.1995, 0.7592], ["O", 0.0601, 0.273, 0.7945], ["O", 0.2574, 0.0563, 0.803], ["O", 0.8296, 0.2109, 0.9605], ["O", 0.6661, 0.6671, 0.908], ["O", 0.2808, 0.0543, 0.8656], ["O", 0.9559, 0.0093, 0.7736], ["O", 0.7055, 0.8842, 0.8663], ["O", 0.9852, 0.4592, 0.7824], ["Sr", 0.2953, 0.8243, 0.7155], ["O", 0.3461, 0.1518, 0.6359], ["Ti", 0.6793, 0.6695, 0.9464], ["Ti", 0.8224, 0.323, 0.9341], ["Ti", 0.3185, 0.489, 0.7262], ["O", 0.177, 0.3225, 0.9618], ["O", 0.1713, 0.4674, 0.8638], ["O", 0.6209, 0.4832, 0.8103], ["O", 0.8229, 0.6432, 0.6384], ["Ti", 0.187, 0.0362, 0.6626], ["O", 0.4884, 0.5667, 0.7363], ["Ti", 0.1586, 0.4518, 0.6565], ["O", 0.2564, 0.5965, 0.7445], ["O", 0.9149, 0.5139, 0.8574], ["O", 0.0032, 0.2858, 0.6751]]}, "structure_after_r2scan": {"lattice_angstrom": [[9.567, 5.524, 0.0], [-9.567, 5.524, 0.0], [0.0, 0.0, 46.942]], "sites_fractional": [["Ga", 0.9985, 0.4931, 0.5981], ["Ga", 0.163, 0.8328, 0.5983], ["Ga", 0.0006, 0.0017, 0.6008], ["Ga", 0.1687, 0.3305, 0.5951], ["Ga", 0.3304, 0.6622, 0.5977], ["Ga", 0.3345, 0.1645, 0.5972], ["Ga", 0.4997, 0.4989, 0.5974], ["Ga", 0.6598, 0.8284, 0.5974], ["Ga", 0.4977, 0.9984, 0.5974], ["Ga", 0.6713, 0.3307, 0.5971], ["Ga", 0.8315, 0.6642, 0.5985], ["Ga", 0.829, 0.1604, 0.5971], ["N", 0.1631, 0.664, 0.5853], ["N", 0.3302, 0.9957, 0.5838], ["N", 0.1672, 0.1626, 0.584], ["N", 0.3351, 0.4993, 0.5829], ["N", 0.4942, 0.8301, 0.5837], ["N", 0.5031, 0.3325, 0.5848], ["N", 0.6671, 0.6659, 0.5841], ["N", 0.8315, 0.9944, 0.5852], ["N", 0.6653, 0.1633, 0.5829], ["N", 0.836, 0.4998, 0.5843], ["N", 0.9961, 0.8335, 0.5851], ["N", 0.9981, 0.3273, 0.5837], ["Ga", 0.1662, 0.6666, 0.543], ["Ga", 0.3329, 0.9991, 0.5425], ["Ga", 0.1663, 0.1652, 0.5425], ["Ga", 0.3342, 0.5005, 0.5419], ["Ga", 0.499, 0.8331, 0.5424], ["Ga", 0.5005, 0.3333, 0.5427], ["Ga", 0.6673, 0.6669, 0.5426], ["Ga", 0.8337, 0.9991, 0.5431], ["Ga", 0.6664, 0.1662, 0.542], ["Ga", 0.834, 0.5004, 0.5426], ["Ga", 0.9992, 0.8338, 0.5433], ["Ga", 0.9994, 0.3326, 0.5422], ["N", 0.0, 0.5, 0.5287], ["N", 0.1667, 0.8333, 0.5287], ["N", 0.0, 0.0, 0.5287], ["N", 0.1667, 0.3333, 0.5287], ["N", 0.3333, 0.6667, 0.5287], ["N", 0.3333, 0.1667, 0.5287], ["N", 0.5, 0.5, 0.5287], ["N", 0.6667, 0.8333, 0.5287], ["N", 0.5, 0.0, 0.5287], ["N", 0.6667, 0.3333, 0.5287], ["N", 0.8333, 0.6667, 0.5287], ["N", 0.8333, 0.1667, 0.5287], ["Ga", 0.0, 0.5, 0.4871], ["Ga", 0.1667, 0.8333, 0.4871], ["Ga", 0.0, 0.0, 0.4871], ["Ga", 0.1667, 0.3333, 0.4871], ["Ga", 0.3333, 0.6667, 0.4871], ["Ga", 0.3333, 0.1667, 0.4871], ["Ga", 0.5, 0.5, 0.4871], ["Ga", 0.6667, 0.8333, 0.4871], ["Ga", 0.5, 0.0, 0.4871], ["Ga", 0.6667, 0.3333, 0.4871], ["Ga", 0.8333, 0.6667, 0.4871], ["Ga", 0.8333, 0.1667, 0.4871], ["N", 0.1667, 0.6667, 0.4734], ["N", 0.3333, 1.0, 0.4734], ["N", 0.1667, 0.1667, 0.4734], ["N", 0.3333, 0.5, 0.4734], ["N", 0.5, 0.8333, 0.4734], ["N", 0.5, 0.3333, 0.4734], ["N", 0.6667, 0.6667, 0.4734], ["N", 0.8333, 1.0, 0.4734], ["N", 0.6667, 0.1667, 0.4734], ["N", 0.8333, 0.5, 0.4734], ["N", 0.0, 0.8333, 0.4734], ["N", 1.0, 0.3333, 0.4734], ["Ga", 0.1667, 0.6667, 0.4317], ["Ga", 0.3333, 1.0, 0.4317], ["Ga", 0.1667, 0.1667, 0.4317], ["Ga", 0.3333, 0.5, 0.4317], ["Ga", 0.5, 0.8333, 0.4317], ["Ga", 0.5, 0.3333, 0.4317], ["Ga", 0.6667, 0.6667, 0.4317], ["Ga", 0.8333, 1.0, 0.4317], ["Ga", 0.6667, 0.1667, 0.4317], ["Ga", 0.8333, 0.5, 0.4317], ["Ga", 0.0, 0.8333, 0.4317], ["Ga", 1.0, 0.3333, 0.4317], ["N", 0.0, 0.5, 0.4181], ["N", 0.1667, 0.8333, 0.4181], ["N", 0.0, 0.0, 0.4181], ["N", 0.1667, 0.3333, 0.4181], ["N", 0.3333, 0.6667, 0.4181], ["N", 0.3333, 0.1667, 0.4181], ["N", 0.5, 0.5, 0.4181], ["N", 0.6667, 0.8333, 0.4181], ["N", 0.5, 0.0, 0.4181], ["N", 0.6667, 0.3333, 0.4181], ["N", 0.8333, 0.6667, 0.4181], ["N", 0.8333, 0.1667, 0.4181], ["Ga", 0.0, 0.5, 0.3764], ["Ga", 0.1667, 0.8333, 0.3764], ["Ga", 0.0, 0.0, 0.3764], ["Ga", 0.1667, 0.3333, 0.3764], ["Ga", 0.3333, 0.6667, 0.3764], ["Ga", 0.3333, 0.1667, 0.3764], ["Ga", 0.5, 0.5, 0.3764], ["Ga", 0.6667, 0.8333, 0.3764], ["Ga", 0.5, 0.0, 0.3764], ["Ga", 0.6667, 0.3333, 0.3764], ["Ga", 0.8333, 0.6667, 0.3764], ["Ga", 0.8333, 0.1667, 0.3764], ["N", 0.1667, 0.6667, 0.3628], ["N", 0.3333, 1.0, 0.3628], ["N", 0.1667, 0.1667, 0.3628], ["N", 0.3333, 0.5, 0.3628], ["N", 0.5, 0.8333, 0.3628], ["N", 0.5, 0.3333, 0.3628], ["N", 0.6667, 0.6667, 0.3628], ["N", 0.8333, 1.0, 0.3628], ["N", 0.6667, 0.1667, 0.3628], ["N", 0.8333, 0.5, 0.3628], ["N", 0.0, 0.8333, 0.3628], ["N", 1.0, 0.3333, 0.3628], ["H", 0.3333, 1.0, 0.341], ["H", 0.1667, 0.1667, 0.341], ["H", 0.3333, 0.5, 0.341], ["H", 0.5, 0.8333, 0.341], ["H", 0.6667, 0.6667, 0.341], ["H", 0.6667, 0.1667, 0.341], ["H", 0.8333, 0.5, 0.341], ["H", 0.0, 0.8333, 0.341], ["H", 1.0, 0.3333, 0.341], ["Ga", 0.0006, 0.5006, 1.0], ["Ga", 0.1652, 0.8345, 0.0021], ["Ga", 0.0012, 0.003, 0.0], ["Ga", 0.1693, 0.3363, 0.0001], ["Ga", 0.3357, 0.6726, 0.999], ["Ga", 0.334, 0.1677, 0.0008], ["Ga", 0.503, 0.5032, 0.9997], ["Ga", 0.6696, 0.8366, 0.0002], ["Ga", 0.4994, 0.0027, 0.0001], ["Ga", 0.6646, 0.3331, 0.9998], ["Ga", 0.8373, 0.6695, 0.0011], ["Ga", 0.8348, 0.1728, 0.9981], ["N", 0.1664, 0.6663, 0.0139], ["N", 0.3329, 0.0014, 0.0144], ["N", 0.1691, 0.1693, 0.0143], ["N", 0.3365, 0.5058, 0.0126], ["N", 0.503, 0.8379, 0.0133], ["N", 0.5001, 0.335, 0.0136], ["N", 0.6705, 0.6695, 0.0144], ["N", 0.8357, 0.0068, 0.0127], ["N", 0.6666, 0.1679, 0.0133], ["N", 0.8322, 0.4992, 0.0132], ["N", 0.0001, 0.8366, 0.0144], ["N", 0.0024, 0.336, 0.0132], ["Ga", 0.1667, 0.666, 0.0553], ["Ga", 0.3336, 0.0005, 0.0556], ["Ga", 0.1671, 0.167, 0.0554], ["Ga", 0.3339, 0.5011, 0.0547], ["Ga", 0.5004, 0.834, 0.055], ["Ga", 0.5001, 0.3337, 0.0552], ["Ga", 0.6672, 0.667, 0.0554], ["Ga", 0.8338, 0.0014, 0.0546], ["Ga", 0.6669, 0.1666, 0.0549], ["Ga", 0.833, 0.4996, 0.0551], ["Ga", 0.9998, 0.8341, 0.0557], ["Ga", 0.0002, 0.3334, 0.0549], ["N", 0.0, 0.5, 0.069], ["N", 0.1667, 0.8333, 0.069], ["N", 0.0, 0.0, 0.069], ["N", 0.1667, 0.3333, 0.069], ["N", 0.3333, 0.6667, 0.069], ["N", 0.3333, 0.1667, 0.069], ["N", 0.5, 0.5, 0.069], ["N", 0.6667, 0.8333, 0.069], ["N", 0.5, 0.0, 0.069], ["N", 0.6667, 0.3333, 0.069], ["N", 0.8333, 0.6667, 0.069], ["N", 0.8333, 0.1667, 0.069], ["Ga", 0.0, 0.5, 0.1107], ["Ga", 0.1667, 0.8333, 0.1107], ["Ga", 0.0, 0.0, 0.1107], ["Ga", 0.1667, 0.3333, 0.1107], ["Ga", 0.3333, 0.6667, 0.1107], ["Ga", 0.3333, 0.1667, 0.1107], ["Ga", 0.5, 0.5, 0.1107], ["Ga", 0.6667, 0.8333, 0.1107], ["Ga", 0.5, 0.0, 0.1107], ["Ga", 0.6667, 0.3333, 0.1107], ["Ga", 0.8333, 0.6667, 0.1107], ["Ga", 0.8333, 0.1667, 0.1107], ["N", 0.1667, 0.6667, 0.1243], ["N", 0.3333, 1.0, 0.1243], ["N", 0.1667, 0.1667, 0.1243], ["N", 0.3333, 0.5, 0.1243], ["N", 0.5, 0.8333, 0.1243], ["N", 0.5, 0.3333, 0.1243], ["N", 0.6667, 0.6667, 0.1243], ["N", 0.8333, 1.0, 0.1243], ["N", 0.6667, 0.1667, 0.1243], ["N", 0.8333, 0.5, 0.1243], ["N", 0.0, 0.8333, 0.1243], ["N", 1.0, 0.3333, 0.1243], ["Ga", 0.1667, 0.6667, 0.166], ["Ga", 0.3333, 1.0, 0.166], ["Ga", 0.1667, 0.1667, 0.166], ["Ga", 0.3333, 0.5, 0.166], ["Ga", 0.5, 0.8333, 0.166], ["Ga", 0.5, 0.3333, 0.166], ["Ga", 0.6667, 0.6667, 0.166], ["Ga", 0.8333, 1.0, 0.166], ["Ga", 0.6667, 0.1667, 0.166], ["Ga", 0.8333, 0.5, 0.166], ["Ga", 0.0, 0.8333, 0.166], ["Ga", 1.0, 0.3333, 0.166], ["N", 0.0, 0.5, 0.1796], ["N", 0.1667, 0.8333, 0.1796], ["N", 0.0, 0.0, 0.1796], ["N", 0.1667, 0.3333, 0.1796], ["N", 0.3333, 0.6667, 0.1796], ["N", 0.3333, 0.1667, 0.1796], ["N", 0.5, 0.5, 0.1796], ["N", 0.6667, 0.8333, 0.1796], ["N", 0.5, 0.0, 0.1796], ["N", 0.6667, 0.3333, 0.1796], ["N", 0.8333, 0.6667, 0.1796], ["N", 0.8333, 0.1667, 0.1796], ["Ga", 0.0, 0.5, 0.2213], ["Ga", 0.1667, 0.8333, 0.2213], ["Ga", 0.0, 0.0, 0.2213], ["Ga", 0.1667, 0.3333, 0.2213], ["Ga", 0.3333, 0.6667, 0.2213], ["Ga", 0.3333, 0.1667, 0.2213], ["Ga", 0.5, 0.5, 0.2213], ["Ga", 0.6667, 0.8333, 0.2213], ["Ga", 0.5, 0.0, 0.2213], ["Ga", 0.6667, 0.3333, 0.2213], ["Ga", 0.8333, 0.6667, 0.2213], ["Ga", 0.8333, 0.1667, 0.2213], ["N", 0.1667, 0.6667, 0.2349], ["N", 0.3333, 1.0, 0.2349], ["N", 0.1667, 0.1667, 0.2349], ["N", 0.3333, 0.5, 0.2349], ["N", 0.5, 0.8333, 0.2349], ["N", 0.5, 0.3333, 0.2349], ["N", 0.6667, 0.6667, 0.2349], ["N", 0.8333, 1.0, 0.2349], ["N", 0.6667, 0.1667, 0.2349], ["N", 0.8333, 0.5, 0.2349], ["N", 0.0, 0.8333, 0.2349], ["N", 1.0, 0.3333, 0.2349], ["H", 0.3333, 1.0, 0.2567], ["H", 0.1667, 0.1667, 0.2567], ["H", 0.3333, 0.5, 0.2567], ["H", 0.5, 0.8333, 0.2567], ["H", 0.6667, 0.6667, 0.2567], ["H", 0.6667, 0.1667, 0.2567], ["H", 0.8333, 0.5, 0.2567], ["H", 0.0, 0.8333, 0.2567], ["H", 1.0, 0.3333, 0.2567], ["O", 0.5403, 0.5219, 0.9615], ["Ti", 0.3038, 0.8334, 0.9427], ["O", 0.6468, 0.1937, 0.9126], ["O", 0.0379, 0.8828, 0.6841], ["O", 0.4812, 0.9965, 0.7468], ["O", 0.1725, 0.8335, 0.8413], ["O", 0.2763, 0.5293, 0.8149], ["O", 0.0312, 0.0223, 0.9614], ["O", 0.1647, 0.1717, 0.9062], ["O", 0.7996, 0.0816, 0.8137], ["O", 0.0394, 0.6773, 0.7397], ["O", 0.0786, 0.1201, 0.8335], ["Ti", 0.5445, 0.1626, 0.879], ["Ti", 0.9819, 0.6388, 0.9378], ["Ti", 0.6748, 0.7181, 0.8723], ["O", 0.1605, 0.717, 0.9158], ["O", 0.3493, 0.0406, 0.6829], ["O", 0.3437, 0.7173, 0.9609], ["Sr", 0.4258, 0.9716, 0.794], ["Ti", 0.9942, 0.733, 0.6631], ["O", 0.7361, 0.8297, 0.8123], ["Ti", 0.6392, 0.9742, 0.6613], ["O", 0.8981, 0.6109, 0.8105], ["Ti", 0.0233, 0.1766, 0.7502], ["O", 0.4524, 0.2509, 0.9058], ["O", 0.9385, 0.3283, 0.9047], ["Ti", 0.2031, 0.5764, 0.7814], ["Ti", 0.9209, 0.5898, 0.7684], ["Sr", 0.7463, 0.7687, 0.7225], ["O", 0.8507, 0.3759, 0.6935], ["Ti", 0.7416, 0.4377, 0.83], ["O", 0.069, 0.6449, 0.684], ["Ti", 0.1762, 0.0112, 0.831], ["O", 0.1976, 0.3125, 0.7406], ["O", 0.9579, 0.0813, 0.7179], ["O", 0.3069, 0.52, 0.6848], ["O", 0.2355, 0.7399, 0.7873], ["O", 0.8527, 0.5084, 0.9174], ["O", 0.818, 0.6937, 0.7679], ["Ti", 0.2329, 0.8532, 0.883], ["O", 0.4881, 0.8161, 0.8249], ["O", 0.511, 0.0183, 0.6362], ["O", 0.7033, 0.3283, 0.6362], ["O", 0.5826, 0.0549, 0.855], ["Sr", 0.6728, 0.1993, 0.7309], ["O", 0.156, 0.8195, 0.9629], ["O", 0.0276, 0.0345, 0.6399], ["O", 0.6087, 0.8168, 0.6356], ["O", 0.193, 0.3461, 0.6339], ["O", 0.6009, 0.638, 0.6822], ["Ti", 0.1592, 0.3379, 0.8328], ["Ti", 0.9201, 0.9993, 0.81], ["O", 0.9782, 0.5002, 0.9603], ["Ti", 0.3069, 0.2249, 0.8824], ["O", 0.521, 0.524, 0.6362], ["O", 0.7794, 0.662, 0.8517], ["Ti", 0.6569, 0.953, 0.8385], ["Ti", 0.7688, 0.683, 0.8051], ["O", 0.4638, 0.0107, 0.961], ["O", 0.9973, 0.4533, 0.6375], ["O", 0.8192, 0.6136, 0.6919], ["Ti", 0.4751, 0.6696, 0.661], ["Ti", 0.0057, 0.4227, 0.8712], ["O", 0.806, 0.1417, 0.6364], ["Ti", 0.4949, 0.1582, 0.6612], ["O", 0.8521, 0.6782, 0.9607], ["Ti", 0.9797, 0.7209, 0.8496], ["O", 0.0337, 0.7974, 0.8844], ["Ti", 0.9176, 0.5464, 0.7099], ["Ti", 0.6476, 0.5228, 0.6631], ["O", 0.5552, 0.344, 0.676], ["Ti", 0.9822, 0.1091, 0.677], ["Ti", 0.363, 0.6572, 0.847], ["O", 0.4952, 0.8214, 0.6816], ["O", 0.3368, 0.1715, 0.9601], ["O", 0.6487, 0.1376, 0.6789], ["O", 0.1355, 0.8407, 0.6372], ["O", 0.9778, 0.8666, 0.8224], ["O", 0.1711, 0.159, 0.6832], ["O", 0.7565, 0.3145, 0.8074], ["O", 0.8054, 0.4569, 0.7445], ["O", 0.3015, 0.3284, 0.8532], ["Ti", 0.1715, 0.1713, 0.9456], ["O", 0.6268, 0.3193, 0.8594], ["O", 0.3232, 0.7645, 0.8708], ["Ti", 0.9055, 0.2836, 0.7962], ["O", 0.7874, 0.9739, 0.6783], ["O", 0.6419, 0.3059, 0.96], ["O", 0.9736, 0.3046, 0.8415], ["O", 0.3675, 0.9741, 0.9102], ["O", 0.3108, 0.626, 0.6368], ["O", 0.4914, 0.6244, 0.8629], ["Ti", 0.4963, 0.172, 0.9398], ["Ti", 0.8308, 0.3003, 0.6573], ["O", 0.6848, 0.8202, 0.9619], ["O", 0.8762, 0.2151, 0.7598], ["O", 0.0811, 0.2904, 0.7952], ["O", 0.2767, 0.0681, 0.8022], ["O", 0.8331, 0.2118, 0.9599], ["O", 0.6873, 0.681, 0.9083], ["O", 0.3074, 0.0721, 0.8648], ["O", 0.9749, 0.0223, 0.7741], ["O", 0.729, 0.9031, 0.8676], ["O", 0.0065, 0.4789, 0.7836], ["Sr", 0.3036, 0.8264, 0.7189], ["O", 0.3477, 0.1512, 0.6362], ["Ti", 0.6852, 0.6736, 0.9468], ["Ti", 0.8276, 0.3255, 0.9336], ["Ti", 0.3268, 0.4872, 0.7254], ["O", 0.1792, 0.3198, 0.9614], ["O", 0.1893, 0.4879, 0.865], ["O", 0.637, 0.4957, 0.8107], ["O", 0.8243, 0.6436, 0.6384], ["Ti", 0.1901, 0.0363, 0.6629], ["O", 0.4964, 0.5643, 0.7353], ["Ti", 0.1619, 0.4502, 0.6563], ["O", 0.2644, 0.5936, 0.7439], ["O", 0.9305, 0.527, 0.857], ["O", 0.0062, 0.2849, 0.6746]]}, "definitions": "The barrier for holes is the channel's valence edge less the insulator's, and that for electrons is the insulator's conduction edge less the channel's. By our own rule, the glass's valence edge passes over one filled level for every 20 anions, which in oxides usually puts it 0.2 to 0.7 eV under the highest, and with nitrogen can put it further. Its conduction edge passes over up to as many empty levels that are spread over fewer than ten atoms.", "run_times": ["r²SCAN and HSE06 on the channel's crystal (4 atoms): 11 s on 16 vCPUs (Intel Xeon).", "melt, quench and vibrations of the glass with PET-MAD, 6 runs (104 atoms): 816 to 1,072 s each on 4 vCPUs (Intel Xeon).", "r²SCAN relaxation of the glass in the DFT code, 6 runs (104 atoms): 314 to 592 s each on 16 vCPUs (AMD EPYC, Intel Xeon).", "levels of the glass in the DFT code, once with HSE06 and twice with dielectric-dependent PBE0, 6 runs (104 atoms): 288 to 495 s each on 16 vCPUs (AMD EPYC).", "melt and quench of the insulator on the channel with PET-MAD, 10 runs (287 atoms): 1,360 to 2,589 s each on 16 vCPUs (AMD EPYC).", "r²SCAN relaxation of the stack in the DFT code, 10 runs (377 atoms): 445 to 1,117 s each on 16 vCPUs (AMD EPYC, Intel Xeon)."]}